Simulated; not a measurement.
{"title": "Ta dissolved in hexagonal NbN", "series": ["Guests in hexagonal NbN, between the sites", "Guests in hexagonal NbN, on the Nb site", "Ta in conducting nitrides, between the sites", "Ta in conducting nitrides, on a metal's site"], "method": "Plane-wave PAW DFT in our DFT code, in a neutral periodic cell of the ideal crystal, of fixed size, at 0 K, with no zero-point energy or spin–orbit coupling. The learned potential PET-OMat-S 1.0 proposed starting structures, and gives none of the values. r²SCAN relaxed them with quicker settings: a 2×2×2 k-mesh, a smearing of 0.2 eV, coarser grids, larger cores for a host's late metals, and plane waves that fade out around 390 eV. r²SCAN's energies are single points at those structures, on a 6×6×6 mesh (interpolated from a coarser one) with that cutoff at 510 eV and a search for lower electronic and magnetic states, and are extrapolated from a smearing of 0.1 eV to none. PBEsol, RPBE and optB86b-vdW gave single points on the coarse mesh, with spin only where r²SCAN has moments and with those structures stretched to each one's own lattice, and take r²SCAN's correction for the mesh. Tantalum has 13 valence electrons.", "definitions": "A solution energy is that of putting one guest atom in the crystal, and is positive where that costs energy. The guest comes from body-centred cubic Ta. A removed host atom goes to a reservoir at either of two limits. Each is where the host meets that pure element (body-centred cubic Nb; N₂ gas) or, if that comes first, where the other element's vacancies cost nothing. Each method has its own limits, which are named as in r²SCAN. These are outer bounds, which ignore antisites, the host's other compounds and any that the guest would form. A relaxation volume is by how much the defect would swell the crystal at a fixed shape (which the bulk modulus also assumes), from the cell's pressure. The strain energy is roughly what that swelling would take off the solution energy, and hasn't been taken off. A route's highest saddle includes the making of any vacancy, and so is its activation energy in equilibrium, along its easiest direction. Routes and sites that aren't listed aren't compared, and may be lower.", "known_errors": "These solution energies haven't been checked against measurements. Interstitials' barriers in compounds haven't been checked against measurements. In compounds, activation energies were on average 51% off the measured ones, and 9 of 10 were too high. That misses our mark for the values. In tests, a final mesh 1.6 times as dense moved 9 solution energies by 0.03 eV on average (0.9% of their size, and 0.06 eV at most). Cells of twice the size moved 15 solution energies by 0.05 eV on average (1.4% of their size, and 0.19 eV at most). VASP in our DFT code's place moved 9 solution energies by 0.01 eV on average (0.3% of their size, and 0.03 eV at most).", "doubts": ["Some of these results are doubtful; see the notes after them."], "host": {"name": "hexagonal NbN", "structure": "WC type", "space_group": "P-6m2 (187)", "r²SCAN lattice constants, Å": [2.953, 2.953, 2.876], "r²SCAN bulk modulus, GPa": 332, "supercell": "128 sites, at least 11.5 Å from their images", "formation energy, eV per atom": {"r²SCAN": -1.33, "PBEsol": -1.33, "RPBE": -0.95, "optB86b-vdW": -1.34}, "r²SCAN mean Bader charges, e": {"Nb": 1.59, "N": -1.59}, "r²SCAN chemical potentials, in eV from the pure elements'": {"Nb-rich": {"Nb": 0.0, "N": -2.66}, "N-rich": {"Nb": -2.66, "N": 0.0}}}, "sites": {"on the Nb site": {"solution energy, eV": {"against pure Nb": {"r²SCAN": -0.02, "PBEsol": -0.02, "RPBE": 0.0, "optB86b-vdW": -0.02}, "Nb-rich": {"r²SCAN": -0.02, "PBEsol": -0.02, "RPBE": 0.0, "optB86b-vdW": -0.02}, "N-rich": {"r²SCAN": -2.67, "PBEsol": -2.69, "RPBE": -1.91, "optB86b-vdW": -2.69}}, "agreement": "r²SCAN, PBEsol, RPBE and optB86b-vdW put its value against pure Nb from -0.02 to 0.00 eV.", "in r²SCAN": {"guest's nearest atoms' distances, Å": {"N": [2.21, 2.21, 2.22, 2.22, 2.22, 2.22]}, "guest's Bader charge, e": 1.75, "guest's Bader volume, Å³": 11.6, "guest's moment, μB": 0.0, "relaxation volume, Å³": -0.1, "those distances in the perfect crystal, Å": {"N": [2.23, 2.23, 2.23, 2.23, 2.23, 2.23], "Nb": [2.88, 2.88]}, "guest's distance from the site, Å": 0.0, "largest move of a host atom, Å": 0.02, "strain energy of the fixed cell, eV": 0.0, "atoms around the guest (x y z from it, Å)": "N 1.46 -0.84 1.43; N 1.46 -0.84 -1.43; N 0.00 1.69 -1.43; N -1.47 -0.84 1.43; N 0.00 1.69 1.43; N -1.47 -0.84 -1.43; Nb 0.00 0.00 -2.88; Nb 0.00 0.00 2.88; Nb 2.95 0.00 0.00; Nb 1.47 -2.56 0.00; Nb -1.48 -2.56 0.00; Nb 1.48 2.56 0.00; Nb -1.48 2.56 0.00; Nb -2.95 0.00 0.00"}}, "added, as an interstitial": {"solution energy, eV": {"r²SCAN": 11.34, "PBEsol": 11.31, "RPBE": 10.44, "optB86b-vdW": 11.23}, "agreement": "r²SCAN, PBEsol, RPBE and optB86b-vdW put it from 10.44 to 11.34 eV, a spread of 8% of r²SCAN's value.", "in r²SCAN": {"form": "The guest is on a site of Nb, 0.11 Å from its centre. Empty or shared sites: Nb (3.1 Å from the guest), Nb (4.2 Å from the guest), Nb (4.2 Å from the guest), Nb (6.5 Å from the guest). An atom of Nb (3.0 Å from the guest) lies off the sites, 1.93 Å from an atom of N. An atom of Nb (3.4 Å from the guest) lies off the sites, 2.01 Å from an atom of N. An atom of Nb (4.8 Å from the guest) lies off the sites, 2.18 Å from an atom of N. An atom of Nb (5.1 Å from the guest) lies off the sites, 2.01 Å from an atom of N. An atom of Nb (5.6 Å from the guest) lies off the sites, 1.93 Å from an atom of N.", "guest's nearest atoms' distances, Å": {"N": [2.11, 2.16, 2.17, 2.19, 2.22, 2.25]}, "guest's Bader charge, e": 1.8, "guest's Bader volume, Å³": 11.2, "guest's moment, μB": 0.0, "relaxation volume, Å³": 33.4, "atoms around the guest (x y z from it, Å)": "N -0.30 1.55 1.41; N -0.21 1.59 -1.43; N -1.43 -0.82 -1.41; N -1.42 -0.82 1.45; N 1.53 -0.78 -1.41; N 1.53 -0.76 1.46; Nb 0.02 0.04 -2.85; Nb -1.40 -2.50 0.02; Nb 0.04 0.06 2.91; Nb -2.92 0.05 0.02; Nb 1.56 -2.49 0.03; Nb 1.32 2.49 0.92; Nb -1.50 2.59 0.00; Nb 3.04 0.08 0.03; Nb 1.54 2.62 -1.54", "strain energy of the fixed cell, eV": 0.83}}}, "compared": {"Nb-rich": {"lowest of these sites": {"r²SCAN": "Nb site", "PBEsol": "Nb site", "RPBE": "Nb site", "optB86b-vdW": "Nb site"}, "each route's highest saddle over the guest on its lowest site, eV": {"as an interstitial": {"r²SCAN": 14.28, "PBEsol": 14.11, "RPBE": 13.51, "optB86b-vdW": 13.9}, "by Nb vacancies": {"r²SCAN": 6.84, "PBEsol": 6.87, "RPBE": 6.07, "optB86b-vdW": 6.84}}, "lowest of these routes": {"r²SCAN": "by Nb vacancies", "PBEsol": "by Nb vacancies", "RPBE": "by Nb vacancies", "optB86b-vdW": "by Nb vacancies"}}, "N-rich": {"lowest of these sites": {"r²SCAN": "Nb site", "PBEsol": "Nb site", "RPBE": "Nb site", "optB86b-vdW": "Nb site"}, "each route's highest saddle over the guest on its lowest site, eV": {"as an interstitial": {"r²SCAN": 16.93, "PBEsol": 16.77, "RPBE": 15.42, "optB86b-vdW": 16.57}, "by Nb vacancies": {"r²SCAN": 4.19, "PBEsol": 4.21, "RPBE": 4.16, "optB86b-vdW": 4.17}}, "lowest of these routes": {"r²SCAN": "by Nb vacancies", "PBEsol": "by Nb vacancies", "RPBE": "by Nb vacancies", "optB86b-vdW": "by Nb vacancies"}}}, "notes_on_the_results": {"doubts": ["With the lowest interstitial the whole cell distorts (its far half by 0.13 Å), so that energy may depend much on the cell's size.", "The route as an interstitial has doubts, which its own record lists."]}, "run_times": ["r²SCAN relaxation of the perfect supercell, in our DFT code (128 atoms): 78 s on 16 vCPUs (AMD EPYC).", "r²SCAN single points at the full cutoff, on the fine mesh with a search for lower electronic states, and on the coarse mesh, in our DFT code, 2 runs (128 atoms): 542 to 780 s each on 16 vCPUs (AMD EPYC).", "single points in PBEsol, RPBE, optB86b-vdW, in our DFT code, 2 runs (128 atoms): 111 to 204 s each on 8 vCPUs (AMD EPYC).", "relaxations of a reference crystal or molecule in each functional, in our DFT code, 8 runs (1 to 2 atoms): 5 to 19 s each on 8 vCPUs (AMD EPYC).", "a search for single sites' forms with the learned potential PET-OMat-S 1.0, which only proposes structures (128 atoms): 58 s on 4 vCPUs (Intel Xeon).", "r²SCAN relaxations of one site, in our DFT code (128 atoms): 295 s on 8 vCPUs (Intel Xeon).", "a search for forms and paths with the learned potential PET-OMat-S 1.0, which only proposes structures, 2 runs (129 atoms): 2,383 to 3,940 s each on 8 vCPUs (AMD EPYC).", "a stretch of the search for the lowest path, which is many r²SCAN relaxations and elastic bands, in our DFT code, 8 runs (129 atoms): 2,713 to 4,768 s each on 16 vCPUs (AMD EPYC, Intel Xeon).", "a stretch of the search for the lowest path, which is many r²SCAN relaxations and elastic bands, in our DFT code, 2 runs (129 atoms): 569 to 2,545 s each on one H100.", "r²SCAN single points at the full cutoff, on the fine mesh with a search for lower electronic states, and on the coarse mesh, in our DFT code, 8 runs (129 atoms): 25 to 67 s each on one H100.", "single points in PBEsol, RPBE, optB86b-vdW, in our DFT code (129 atoms): 79 s on one H100."]}